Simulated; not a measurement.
{"formula": "Na9U3Si4O20F2", "space_group": "P2/m", "property": "orbital make-up of the electronic states", "method": {"name": "r²SCAN+U (U = 1 eV on uranium), with Löwdin's projections of the states", "program": "dft", "known_error": "We haven't tested it with a U on an f shell, and without a U another choice of orbitals often changes a share by 10 to 60% of itself, and typically moves a centre by 0.1 eV, or by 0.3 for an early metal's d and 0.7 for a metal's p."}, "notes": ["The DFT code projects the states on free atoms' orbitals, made orthogonal by Löwdin's method, and our own script averages over energy, so counts and shares are approximate.", "A shell's centre is the mean energy of the middle 80% of its filled states, over all its element's atoms, and its marks are the means around their 10% and 90% points. Its count includes its share of the bonds, so a formally empty shell has one too.", "What a shell has below the lowest energy that is counted, as in the 2s bands of N, O and F, is left out, so its count can be short.", "Energies are from the valence-band top, and states are counted down to −12 eV. A shell may have gaps between its marks, so its centre is a mean and needn't be a level. Weight in a distant band can pull a mark far out, and the centre too.", "The U lowers the filled states of the shell that it acts on and raises the empty ones, so these figures depend on its size.", "In reality the 5f states of U are much changed by spin–orbit coupling and by correlation, which are left out, so their figures are only a rough guide.", "The shares of the highest filled and the lowest empty state are means over any states that are degenerate with them. Those within 0.3 eV can differ, since a flatter band nearby can outweigh that state.", "The rest of the states lies in shells that aren't named, such as most elements' outer s, or in no orbital, as between the atoms. Most metals' empty p shells aren't projected on, so their neighbours' counts and shares take in part of that weight.", "The d shell of U is wide enough to take in part of the neighbours' states, so its weight in the filled states can be too high.", "The remaining notes are on the crystal's structure and ground state.", "The ground state's moments on uranium are the spins alone, without the orbital moments that spin–orbit coupling brings. The real moments on uranium, and their order, may be quite different, or they may vanish.", "The ground state's band edges weren't searched for again with spin–orbit coupling, so its gap with that may be too wide. The ground state's two gaps alone don't show whether spin–orbit coupling has inverted the bands.", "In our tests on UO₂, CeO₂ and CeF₃, the gap in r²SCAN+U was about 1 to 3 eV too narrow (against the measured gaps in Chen and Kaltsoyannis, J. Phys. Chem. C 126, 11426, 2022; Lukens et al., Chemical Science, 2023; and Itoh et al., Journal of Luminescence, 2009).", "With spin–orbit coupling a gap in r²SCAN+U is usually too narrow, unless the bands are inverted, so it needn't be nearer the real one than the gap without.", "r²SCAN+U can choose the wrong magnetic order, or give one to a crystal that really has none."], "caution": "The crystal's structure or ground state is in some doubt; see the notes after the results.", "values": {"filled_shells": {"U 6d": {"electrons_per_atom": 1.7, "centre_eV": -5.09, "lower_mark_eV": -6.7, "upper_mark_eV": -3.6}, "U 5f": {"electrons_per_atom": 2.5, "centre_eV": -3.23, "lower_mark_eV": -5.0, "upper_mark_eV": -0.5}, "Si 3p": {"electrons_per_atom": 0.9, "centre_eV": -5.81, "lower_mark_eV": -7.9, "upper_mark_eV": -3.7}, "O 2p": {"electrons_per_atom": 4.9, "centre_eV": -4.12, "lower_mark_eV": -6.6, "upper_mark_eV": -2.5}, "F 2p": {"electrons_per_atom": 5.8, "centre_eV": -4.12, "lower_mark_eV": -4.6, "upper_mark_eV": -3.6}}, "shares_within_0.3_eV_of_the_valence_band_top_percent": {"U 5f": 99, "O 2p": 1}, "shares_within_0.3_eV_of_the_conduction_band_bottom_percent": {"U 5f": 97, "O 2p": 2, "the rest": 1}, "shares_of_the_highest_filled_state_percent": {"U 5f": 99, "O 2p": 1}, "shares_of_the_lowest_empty_state_percent": {"U 5f": 99}, "other_spins_edge_below_the_valence_band_top_eV": 1.48, "other_spins_edge_above_the_conduction_band_bottom_eV": 0.0, "top_and_bottom_have_opposite_spins": false}, "structure": {"cell": {"a": 5.866, "b": 7.391, "c": 11.811, "beta": 95.08}, "sites": [["Na", "1a", 0, 0, 0], ["Na", "2j", 0.5, 0.248, 0], ["Na", "2k", 0, 0.2725, 0.5], ["Na", "2l", 0.5, 0.274, 0.5], ["Na", "2n", 0.2822, 0.5, 0.7209], ["U", "1b", 0, 0.5, 0], ["U", "2m", 0.2878, 0, 0.713], ["Si", "4o", 0.2022, 0.2828, 0.2366], ["O", "2m", 0.2638, 0, 0.5545], ["O", "2m", 0.3154, 0, 0.8706], ["O", "2n", 0.1938, 0.5, 0.2597], ["O", "2n", 0.2612, 0.5, 0.9137], ["O", "4o", 0.0115, 0.2059, 0.6984], ["O", "4o", 0.1745, 0.2517, 0.1013], ["O", "4o", 0.4481, 0.2158, 0.297], ["F", "2n", 0.2555, 0.5, 0.5334]], "relaxed_in": "r²SCAN+U (U = 1 eV on uranium)", "starting_structure": "a calculated one from the Materials Project"}, "ground_state": {"method": "r²SCAN+U", "program": "dft", "energy_above_hull_meV_per_atom": 0, "magnetic_order": "ferromagnetic", "kind_of_order_is_decided_in_this_method": false}, "notes_on_the_results": {"notes": ["The remaining notes are on the crystal's structure and ground state.", "The magnetic order is undecided, since the lowest states are too close to rank with confidence.", "The electrons with a U may settle in several states, and this is the lowest that a search found in this cell."]}, "run_times": {"this_property": ["r²SCAN+U single point with density of states (38 atoms, 60 k-points, 400-point k-mesh for the density of states, spin-polarised): 5.9 min on 16 vCPUs (AMD EPYC)."]}}